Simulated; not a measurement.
{"formula": "MnCo3B4", "space_group": "Pm", "property": "electric field gradients and quadrupole couplings", "method": {"name": "r²SCAN", "program": "dft", "known_error": "In our tests on 74 crystals, none a known magnet or with a U, 83 quadrupole couplings lay typically 10% from the measured ones, but small ones can be far off, and in four salts with nearly degenerate d orbitals Fe's Mössbauer splittings were mostly 1.6 to 3 times too large."}, "notes": ["The gradients are for atoms at rest. Vzz is the tensor's principal value of largest size. A coupling is the size of eQVzz/h, for the isotope's tabulated quadrupole moment Q (Stone, IAEA, INDC(NDS)-0833, 2021). A site's number counts its element's sites in the structure's order.", "The gradients are those of the magnetic state, whose order, uneven filling of the orbitals or slight distortion can give a site a gradient or an asymmetry that the structure's symmetry forbids. Where it makes a site's atoms differ, the largest is given. An NQR line leaves out the hyperfine field of that order, which would split it.", "The remaining notes are on the crystal's structure and ground state.", "r²SCAN puts the magnetic metals Cr, Fe and Co too low in energy beside many of their compounds, so one that has been made can seem unstable, most of all where that element is among its competing phases.", "r²SCAN can give a metal moments that are too large, or that the real one lacks, and can choose the wrong order."], "caution": "Some of these results are doubtful; see the notes after them.", "values": {"sites": {"Mn": {"Vzz_1e21_V_per_m2": -2.3, "asymmetry": 0.06, "isotope": "55Mn", "quadrupole_coupling_size_MHz": 18.3, "highest_NQR_line_MHz": 5.5}, "Co1": {"Vzz_1e21_V_per_m2": -1.81, "asymmetry": 0.67, "isotope": "59Co", "quadrupole_coupling_size_MHz": 18.4, "highest_NQR_line_MHz": 3.75}, "Co2": {"Vzz_1e21_V_per_m2": 1.56, "asymmetry": 0.85, "isotope": "59Co", "quadrupole_coupling_size_MHz": 15.9, "highest_NQR_line_MHz": 3.14}, "Co3": {"Vzz_1e21_V_per_m2": -2.37, "asymmetry": 0.58, "isotope": "59Co", "quadrupole_coupling_size_MHz": 24.1, "highest_NQR_line_MHz": 4.98}, "B1": {"Vzz_1e21_V_per_m2": -0.4, "asymmetry": 0.68, "Vzz_axis": "along a", "isotope": "11B", "quadrupole_coupling_size_MHz": 0.396, "highest_NQR_line_MHz": 0.213}, "B2": {"Vzz_1e21_V_per_m2": 0.14, "asymmetry": 0.63, "Vzz_axis": "at 81° to its shortest bond (to B)", "isotope": "11B", "quadrupole_coupling_size_MHz": 0.137, "highest_NQR_line_MHz": 0.073}, "B3": {"Vzz_1e21_V_per_m2": 0.27, "asymmetry": 0.12, "Vzz_axis": "at 64° to its shortest bond (to B)", "isotope": "11B", "quadrupole_coupling_size_MHz": 0.266, "highest_NQR_line_MHz": 0.133}, "B4": {"Vzz_1e21_V_per_m2": -0.14, "asymmetry": 0.99, "isotope": "11B", "quadrupole_coupling_size_MHz": 0.135, "highest_NQR_line_MHz": 0.078}}}, "structure": {"cell": {"a": 3.936, "b": 3.002, "c": 5.294, "beta": 90.93}, "sites": [["Mn", "1a", 0, 0, 0], ["Co", "1a", 0.2485, 0, 0.4946], ["Co", "1b", 0.4947, 0.5, 0.1418], ["Co", "1b", 0.7524, 0.5, 0.6443], ["B", "1a", 0.4974, 0, 0.8478], ["B", "1a", 0.7454, 0, 0.3617], ["B", "1b", 0.2615, 0.5, 0.7788], ["B", "1b", 0.9909, 0.5, 0.2968]], "relaxed_in": "r²SCAN", "starting_structure": "a calculated one from the Open Quantum Materials Database"}, "ground_state": {"method": "r²SCAN", "program": "dft", "energy_above_hull_meV_per_atom": 56, "magnetic_order": "ferromagnetic"}, "notes_on_the_results": {"notes": ["By Löwdin's projections, B1's p orbital along the axis of Vzz holds 0.97 electrons, and the two across it 0.90 each on average; B2's p orbital along the axis of Vzz holds 0.91 electrons, and the two across it 0.91 each on average; B3's p orbital along the axis of Vzz holds 0.91 electrons, and the two across it 0.92 each on average. These counts move charge from anions to cations, so they compare only between sites with like neighbours, and to about 0.03 electron. In our tests an imbalance of under 0.2 electron followed the gradient poorly.", "At Mn, Co1, Co2 and Co3, a coarser mesh of k-points may change the gradient by up to a quarter, or by 0.04 × 10²¹ V/m² where it is small.", "Where the asymmetry is near 1, Vzz's sign and axis say little."]}, "run_times": {"this_property": ["r²SCAN single point with electric field gradients, 2 runs (8 atoms, spin-polarised): 65 s (2,880 k-points) and 5.8 min (6,270 k-points) on 16 vCPUs.", "r²SCAN single point (8 atoms, 1,440 k-points, spin-polarised): 73 s on 16 vCPUs (AMD EPYC).", "Together these used 2.2 vCPU-hours."]}}